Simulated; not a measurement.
{"formula": "SrCaY2In4", "space_group": "R-3m", "property": "optical response and colour of a metal", "method": {"name": "r²SCAN", "program": "dft", "known_error": "In our tests on 21 metals, its reflectance near 633 nm missed the measured one by 4 percentage points in the median, but by 19 to 28 in copper, TiN and AuAl₂, and in an earlier test by 38 in VN."}, "notes": ["The spectrum is that of independent particles, without local fields or spin–orbit coupling. The free electrons' damping isn't calculated, but taken as 0.1 eV. The transitions between bands are smeared by 0.1 eV, and their lifetimes, which would smooth peaks and dips, are left out.", "A reflectance is a flat surface's at normal incidence, and the colour is that of its mirror reflection in daylight. They and ε are means over polarisations. The film is free-standing and has that mean ε, and the sunlight is AM1.5G. The sphere is far smaller than the wavelength, and a value for a range is a mean over photon energy.", "The lowest plasmon is taken as the first energy at which ε₁ rises through zero with an ε₂ under 2, or under 5 if that zero is sharp. The strongest peak of energy loss can lie far higher. Over 8 eV ε₁ often grazes zero, so the plasmon can be many eV wide, and another zero could have counted. Its energy hasn't been tested against measurement."], "values": {"unscreened_plasma_energy_of_free_electrons_eV": 4.69, "polarisation_of_plasmon_and_onset": "none, as they are those of the mean ε", "lowest_plasmon_eV": 11.74, "interband_onset_eV": null, "reflectance_percent": {"450 nm": 65, "550 nm": 64, "633 nm": 59, "650 nm": 58}, "permittivity_at_633_nm": {"ε1": -0.36, "ε2": 29}, "interband_ε2": {"0.5 eV": 19, "0.75 eV": 18, "1 eV": 16, "1.25 eV": 19, "1.5 eV": 19, "2 eV": 28, "3 eV": 8.7, "5 eV": 6.7}, "plasmonic_quality_−ε1/ε2_at_633_nm": 0.01, "colour_CIELAB": {"L*": 83, "a*": -2, "b*": -2, "C*": 3}, "sunlight_absorbed_by_an_opaque_piece_percent": 40, "daylight_through_a_10_nm_film_percent": 18, "width_of_hyperbolic_range_eV": 0.0, "absorption_of_a_small_sphere_in_water_um2_per_um3": {"400 to 700 nm": 15, "700 to 1350 nm": 6.6}, "mean_interband_ε2_from_800_to_2500_nm": 18}, "structure": {"cell": {"a": 5.43, "c": 26.726}, "sites": [["Sr", "3a", 0, 0, 0], ["Ca", "3b", 0, 0, 0.5], ["Y", "6c", 0, 0, 0.2491], ["In", "6c", 0, 0, 0.1266], ["In", "6c", 0, 0, 0.3772]], "relaxed_in": "r²SCAN", "starting_structure": "a calculated one from the Alexandria database"}, "ground_state": {"method": "r²SCAN", "program": "dft", "energy_above_hull_meV_per_atom": 57, "magnetic_order": "none"}, "notes_on_the_results": {"notes": ["The mean ε₁ first rises through zero at 1.16 eV, but with an ε₂ of 19 that is too damped to count as a plasmon. The lowest zero that is sharp, or has little loss, is the plasmon at 11.74 eV.", "Up to 8 eV, the mean ε₂ of the transitions between bands has local peaks of 28 at 2.0 eV and 6.7 at 5.0 eV. It is already over 1 at 0.3 eV, the lowest energy that is looked at, so no onset is given. A clear window, in which it stays under 1 just above the plasmon, is looked for only where the plasmon lies under 5 eV.", "Between 0.5 and 5 eV, a small sphere of it in water absorbs with its most prominent peak at 3.98 eV, where its cross-section for each volume is 89 μm² per μm³ and ε is −2.6 + 4.6i. The sphere's plasmon needs ε₁ near −3.5 and a small ε₂."]}, "run_times": {"this_property": ["r²SCAN single point with independent-particle optics (8 atoms, 256 k-points, 131 bands, k·p interpolation between the k-points): 91 s on 4 vCPUs (AMD EPYC)."]}}